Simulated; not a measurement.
{"formula": "Ti3C2", "space_group": "Fddd", "property": "optical response and colour of a metal", "method": {"name": "r²SCAN", "program": "dft", "known_error": "In our tests on 21 metals, its reflectance near 633 nm missed the measured one by 4 percentage points in the median, but by 19 to 28 in copper, TiN and AuAl₂, and in an earlier test by 38 in VN."}, "notes": ["The spectrum is that of independent particles, without local fields or spin–orbit coupling. The free electrons' damping isn't calculated, but taken as 0.1 eV. The transitions between bands are smeared by 0.1 eV, and their lifetimes, which would smooth peaks and dips, are left out.", "A reflectance is a flat surface's at normal incidence, and the colour is that of its mirror reflection in daylight. They and ε are means over polarisations. The film is free-standing and has that mean ε, and the sunlight is AM1.5G. The sphere is far smaller than the wavelength, and a value for a range is a mean over photon energy. The dip is the lowest clear local minimum from 390 to 750 nm, and its place is only rough.", "The lowest plasmon is taken as the first energy at which ε₁ rises through zero with an ε₂ under 2, or under 5 if that zero is sharp. The strongest peak of energy loss can lie far higher. Over 8 eV ε₁ often grazes zero, so the plasmon can be many eV wide, and another zero could have counted. Its energy hasn't been tested against measurement."], "values": {"unscreened_plasma_energy_of_free_electrons_eV": 2.58, "least_unscreened_plasma_energy_over_polarisations_eV": 2.25, "polarisation_of_plasmon_and_onset": "along b", "lowest_plasmon_eV": 18.71, "interband_onset_eV": null, "reflectance_percent": {"450 nm": 40, "550 nm": 42, "633 nm": 46, "650 nm": 47}, "permittivity_at_633_nm": {"ε1": 2.4, "ε2": 15}, "dip_in_reflectance": {"wavelength_nm": 440, "reflectance_percent": 40}, "interband_ε2": {"0.5 eV": 55, "0.75 eV": 28, "1 eV": 25, "1.25 eV": 24, "1.5 eV": 22, "2 eV": 15, "3 eV": 13, "5 eV": 9.3}, "colour_CIELAB": {"L*": 71, "a*": 3, "b*": 2, "C*": 4}, "sunlight_absorbed_by_an_opaque_piece_percent": 50, "daylight_through_a_10_nm_film_percent": 33, "width_of_hyperbolic_range_eV": 0.0, "absorption_of_a_small_sphere_in_water_um2_per_um3": {"400 to 700 nm": 14, "700 to 1350 nm": 5.9}, "mean_interband_ε2_from_800_to_2500_nm": 28}, "structure": {"origin_choice": 2, "cell": {"a": 6.094, "b": 8.679, "c": 18.344}, "sites": [["Ti", "16e", 0.3635, 0.125, 0.125], ["Ti", "32h", 0.1172, 0.3651, 0.2049], ["C", "16g", 0.125, 0.125, 0.0415], ["C", "16g", 0.125, 0.125, 0.376]], "relaxed_in": "r²SCAN", "starting_structure": "a calculated one from the Alexandria database"}, "ground_state": {"method": "r²SCAN", "program": "dft", "energy_above_hull_meV_per_atom": 0, "magnetic_order": "none"}, "notes_on_the_results": {"notes": ["The free electrons' plasma energy is 2.58 eV (2.3 along a, 3.1 along b and 2.2 along c). The plasmon is given for light polarised along b, where the crystal conducts best. That polarisation's ε₁ first rises through zero at 0.61 eV, but with an ε₂ of 38 that is too damped to count as a plasmon. The lowest zero that is sharp, or has little loss, is the plasmon at 18.71 eV.", "For light polarised along b, the ε₂ of the transitions between bands is already over 1 at 0.3 eV, the lowest energy that is looked at, so no onset is given. A clear window, in which it stays under 1 just above the plasmon, is looked for only where the plasmon lies under 5 eV.", "At 633 nm, depending on the polarisation, it reflects 50% along a, 44% along b and 44% along c, a contrast of 6 points.", "The absorption of a small sphere of it in water has no strong, clear peak between 0.5 and 5 eV, but rises to 45 μm² per μm³ by 5 eV. The sphere's plasmon needs ε₁ near −3.5 and a small ε₂.", "From 1.06 eV to 1.51 eV, ε₁ is negative for one polarisation and positive for another, and that is the widest of several such stretches. But to count as hyperbolic it has to be larger in size than ε₂ in both, and no such range is 0.05 eV wide. Within that stretch it comes nearest at 1.28 eV, where ε is 10 + 28i along a, −2.2 + 24i along b and 6.4 + 22i along c."]}, "run_times": {"this_property": ["r²SCAN single point with independent-particle optics (20 atoms, 256 k-points, 138 empty bands): 28 min on 16 vCPUs (AMD EPYC)."]}}